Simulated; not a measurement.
{"formula": "KSr2RuO5", "space_group": "Immm", "property": "effective masses", "method": {"name": "r²SCAN without spin–orbit coupling or phonons, as the bare bands' conductivity masses, averaged over each edge's carriers at 300 K", "program": "The DFT code and BoltzTraP2 26.3.1"}, "notes": ["A carrier's mass is the harmonic mean over directions.", "The distance to the next band is the least at one k-point, among the states within 0.1 eV of the edge.", "The moments are held in their order, which a real crystal may have lost at 300 K. Another order, even of nearly the same energy, can halve or double a heavy mass.", "Values are capped at 50 mₑ. A heavier mass is only rough, and the interpolation's noise can make it far too light.", "The remaining notes are on the crystal's structure and ground state.", "r²SCAN can choose the wrong magnetic order, or give one to a crystal that really has none."], "caution": "Some of these results are doubtful; see the notes after them.", "structure": {"cell": {"a": 3.882, "b": 6.127, "c": 11.411}, "sites": [["K", "2a", 0, 0, 0], ["Sr", "4j", 0.5, 0, 0.2796], ["Ru", "2c", 0.5, 0.5, 0], ["O", "2d", 0.5, 0, 0.5], ["O", "8l", 0, 0.2182, 0.3728]], "relaxed_in": "r²SCAN", "starting_structure": "a calculated one from the Alexandria database"}, "values": {"electron_mass_mₑ": 3.3, "electron_masses_by_direction_mₑ": {"along a": 1.2, "along c": 27, "along b": "over 50"}, "electron_density_of_states_mass_mₑ": 11, "effective_density_of_conduction_states_at_300_K_per_cm3": 8.9e+20, "distance_to_the_next_conduction_band_of_its_spin_eV": 0.0, "hole_mass_mₑ": 6.7, "hole_masses_by_direction_mₑ": {"along a": 3.0, "along b": 12, "along c": 31}, "hole_density_of_states_mass_mₑ": 11, "effective_density_of_valence_states_at_300_K_per_cm3": 9.1e+20, "distance_to_the_next_valence_band_of_its_spin_eV": 0.0}, "ground_state": {"method": "r²SCAN", "program": "dft", "energy_above_hull_meV_per_atom": 0, "magnetic_order": "antiferromagnetic"}, "notes_on_the_results": {"notes": ["Electrons: 1.18 mₑ along a, 27.0 along c and 63 along b, with a harmonic mean of 3.32. Their density-of-states mass, with all bands and valleys, is 10.8 mₑ. At the edge's own wavevector, the next band of its spin lies 0.09 eV higher. Among the states within 0.1 eV of the edge, that vertical distance falls to zero.", "The gap of these bands, 1.43 eV, is well under HSE06's, 2.68, so their edges may be other states than the real ones, or have other shapes.", "The magnetic cell is twice as large as the crystal's primitive cell. That folds the bands, so the next band can be the same one, brought from another wavevector.", "The remaining notes are on the crystal's structure and ground state.", "Without a U, the gap in r²SCAN of a compound with moments on an open d shell can be several times too narrow.", "The ground state leaves out spin–orbit coupling, which is strong on Ru, and can change or remove the moments, and with them the order and any gap."], "on_the_method": {"known_error": "We have no test on magnets or on bands as narrow as its electrons' and holes', whose masses depend strongly on the functional, and whose real carriers often hop as small polarons."}}, "run_times": {"this_property": ["r²SCAN single point with band energies, 5 runs (18 atoms, 150 k-points, spin-polarised): from 19 s (bands at 293 k-points) to 59 s (bands at 320 k-points) on 16 vCPUs, summing to 3.3 min.", "BoltzTraP2, band interpolation and Boltzmann transport (18 atoms, 14 bands, 456 irreducible k-points): 10 s on 4 vCPUs (Intel Xeon).", "Together these used 54 vCPU-minutes."]}}